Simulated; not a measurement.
{"defect": "a vacancy of O", "passivant": "2 F", "place": "1.5 Å into the amorphous Al₂O₃ from interface 1, monolayer MoS₂ under amorphous Al₂O₃", "stack": "amorphous Al₂O₃ on monolayer MoS₂", "series": ["the passivants of one O vacancy (at O134, a vacancy of O) in a stack of amorphous Al₂O₃ on monolayer MoS₂, by the passivant"], "model": "The clean cell has 210 atoms and is 12.7 × 11.0 Å in the plane. It repeats 6 Å of monolayer MoS₂ and 13 Å of amorphous Al₂O₃, with no vacuum. The periodic stack alternates unstrained monolayer MoS₂ with amorphous Al₂O₃, whose outermost O atoms are 11 Å apart, across van der Waals gaps. The oxide's faces have 2.9 hydroxyl groups per nm². The oxide was melted and quenched alone, between flat walls, on the learned potential NEP89, and then annealed on the learned potential PET-MAD, while a restraint kept the film from polarising along the normal. This one was chosen from 8 that r²SCAN+rVV10 relaxed, by their energies, gaps, built-in fields and odd coordinations. r²SCAN+rVV10 aged it by keeping whichever of 168 local disturbances lowered it, and relaxed its atoms and its period. It is one model of many possible local structures. The disorder of so small a cell leaves a built-in field of about 0.4 V/nm in the film, in HSE06, which shifts its levels with depth.", "method": "Plane-wave PAW DFT in our DFT code, with waves that fade out about a cutoff of 510 eV and end at 561, the one k-point (¼, ¼, ¼) and 0.01 eV of Gaussian smearing. The meta-GGA r²SCAN and the screened hybrid HSE06 each relaxed all the atoms, at a fixed lattice. In this stack r²SCAN has rVV10 and HSE06 has D3(BJ), and the others have no dispersion. In the model that corrects for periodic images, the sheet has its bulk crystal's permittivities over one layer's spacing, and a further 0.6 Å of vacuum, with smoothed edges, parts it from the insulator on each side. That width was fitted to the far atoms' potentials in 58 charged states of such stacks with glasses, and in five with h-BN. The learned potential PET-MAD, which knows no charge, relaxed 54 starts of the bare defect and 56 with the passivant, and proposed their forms. Rough neutral single points, and then the relaxed states' orbitals, suggested which charges could be stable with the Fermi level between about -0.6 and 3.7 eV on HSE06's scale below. No charge past ±4 was tried, nor past ±2 in a cell that differs from the clean one only by an O atom or an added H. r²SCAN relaxed the likeliest forms, and any that were built by rule, with the charge +2, +1 or 0 when bare and 0 with the passivant. In each charge that the bare defect or the passivated one held, it also relaxed any new form among the lowest two that another learned potential found from those forms and 32 or more distortions. For the bare and the passivated defect that search had two rounds, whose starts and forms are counted together, repeats included. The second had more and other distortions, and handed up to twice as many forms to r²SCAN. HSE06 relaxed the lowest of them, and further starts. Each charge's lowest state was then solved again with a free spin and a search for lower electronic states. A charge counts only if it stays at the defect, and its periodic images are removed by this study's own solution of Komsa and Pasquarello's model for layered dielectrics. The single points are only of the charges that HSE06 holds. So small a cell can't show a shallow level. A layer's band edges are calculated apart, in the same functional on a k-mesh, and lined up by the potential at its inner atoms. They are the bulk material's, and lack a thin layer's confinement, though a monolayer's are those of the lone sheet. A crystal's have r²SCAN's shift from spin–orbit coupling, which nothing else has, and a glass's lie in the tails of its bands. No energy has vibrations or temperature.", "known_errors": "Against 10 measured activation energies of H₂'s reaction with dangling bonds and of the H's loss, with zero-point terms, HSE06 was 0.35 eV off on average (16% of their size). That missed our marks, but beat predicting no change between like cases. The others' mean misses were: HISS 0.36 eV (17%), r²SCAN 0.39 eV (18%). At the Si and Ge of a channel, its barriers counted from H₂ in the gas were on average 0.33 eV too low (21%), and its energies to free an H atom 0.48 eV too high (18%). Some of the measured barriers count from H₂ dissolved in the oxide, which could move that first error by 0.1 eV (6%) either way. Those are all in Si, SiGe, SiC or SiO₂, and no other material's, passivant's or step's energy was checked. r²SCAN's anharmonic X–H stretches were on average 2.6% from 12 measured ones, some of them on free surfaces. That failed our check, as it did no better between like cases than predicting no change. Against 10 measured levels of dangling bonds at Si and SiC under SiO₂, HSE06 was 0.58 eV off on average (28% of the gap). That failed our check, as it did no better between like cases than predicting no change. On Si its +1/0 levels were on average 0.31 eV too low (28%), and its 0/−1 levels 0.13 eV too high (12%). On SiC those of a C adatom over a second-layer C, which may not be the measured centre, were 2.01 eV too high (62%). Against 46 measured levels of main-group defects in bulk crystals, placed in the middle of such stacks' channels, HSE06 gave a value for 43, and was 0.13 eV off on average (7% of the gap). That missed our marks, but beat predicting no change between like cases. Against 24 measured levels of transition metals placed likewise, HSE06 was 0.18 eV off on average (13% of the gap). That passed our check. Against 9 measured levels in insulators, which are less surely assigned, HSE06 gave a value for 7, and was 0.54 eV off on average (8% of the insulator's calculated gap), mostly too low. That missed our marks, but beat predicting no change between like cases. Against 36 measured valence offsets at insulators, HSE06 was 0.73 eV off on average (36% of their size), mostly too low. That missed our marks, but beat predicting no change between like cases. HSE06's isotropic hyperfine couplings were a median of 22% from 9 measured ones. That missed our marks, but beat predicting no change between like cases. This stack's HSE06 barrier for holes from MoS₂ into amorphous Al₂O₃, as a mean over its interfaces, is 2.48 eV (75%) under one laboratory's measurement, which was probably on sapphire. A 4×4 k-mesh moved r²SCAN's formation energies of seven defects by up to 0.03 eV (about 1%) in a stack on Si that is 12 Å wide, and a Si vacancy's by 0.18 eV (about 5%) in one of 11 Å. The search for forms had one round unless the method says two, and it can miss a lower one, above all in a glass. After one round, a harder search put some charge over 0.1 eV lower in r²SCAN in 18 of 70 random defects, by 0.55 eV on average (19% of those formation energies) and up to 1.3. After two, a third round did so in 8 of 50 others, by 0.47 eV on average (23% of those formation energies) and up to 1.0. A state with fewer than two unpaired electrons had our DFT code's light search for lower electronic states, and its standard one lowered none of 180 such states. In 139 defects, VASP's r²SCAN levels on the same structures differed by 0.02 eV on average (0.8% of the first layer's HSE06 gap). In 73 cases drawn at random, a wider search from another seed found a passivated form over 0.1 eV lower in r²SCAN for 21, by up to 3.44 eV (74% of its binding energy). In 69 cases, VASP's r²SCAN binding energy on the same structures differed by 0.03 eV on average (0.5%).", "notes": ["The lone interstitial: In HSE06's charge −1 it brings the new bonds Al69–O156, Al79–F211 and Al89–F211.", "Bare: In HSE06's charge +2 the stack has rebonded well beyond the defect, and an atom over 5 Å away has moved by over 1 Å. Its energy and levels include that rearrangement.", "Bare: In HSE06's charge +2 the whole sheet has slid along the film, as only so small a cell allows. That is in its energy.", "Bare: No vacancy was annealed. An ionic glass can close up around an ionised one, so charge +2 may reach lower forms, which would raise its levels. In two bulk cells of amorphous IGZO, anneals gained 0.5 to 0.9 eV, though much of that may have been the glass's own ageing.", "Bare: The defect may have further levels in its own layer's wider gap, since a charge whose orbital lies in the bands of monolayer MoS₂ can't be kept on it here.", "Bare: At a level outside the gap of monolayer MoS₂, one of the two charges would in time give its carrier to those bands. It stays at the defect here, since this thin cell's gap is wider or its own atoms hold it.", "With the passivant: No other charge was run, as no form had an orbital at the defect that could take one in that range. This cell can't show a shallow level.", "With the passivant: The defect may have further levels in its own layer's wider gap, since a charge whose orbital lies in the bands of monolayer MoS₂ can't be kept on it here.", "Bare: In a separate study, in a cell of twice the area, charge +1 didn't stay at the defect or gave no result, so it may be bound only by the small cell.", "Bare: In HSE06's charge +2 the atoms that have moved or rebonded reach nearly or right across the cell, so that form may need its own periodic images. "], "conventions": "Edges, levels and orbitals count from each functional's own valence edge of monolayer MoS₂, where that layer comes nearest to the bare defect, though a lone interstitial inside that layer counts from the edge at its own place. A built-in field makes that edge vary with depth, which moves any energy that changes the charge. A binding energy is what it takes to remove the passivant, and a reaction energy is negative where passivation gives energy off. An energy at an edge or at mid-gap has the Fermi level there in monolayer MoS₂, and each defect in its lowest held charge. Atoms keep their numbers in the clean stack, added ones follow those, and z runs across the layers. Each near atom is at its periodic image nearest the defect, so a bond may cross the cell's edge. An IAO charge is an atom's charge in our DFT code's intrinsic atomic orbitals.", "band_edges_eV": {"HSE06": {"monolayer MoS₂": {"valence": 0.0, "conduction": 2.12}, "amorphous Al₂O₃": {"valence": -0.61, "conduction": 4.83}}, "HISS": {"monolayer MoS₂": {"valence": 0.0, "conduction": 2.14}, "amorphous Al₂O₃": {"valence": -1.13, "conduction": 5.38}}, "TASK": {"monolayer MoS₂": {"valence": 0.0, "conduction": 1.76}, "amorphous Al₂O₃": {"valence": -0.1, "conduction": 6.02}}, "r²SCAN": {"monolayer MoS₂": {"valence": 0.0, "conduction": 1.73}, "amorphous Al₂O₃": {"valence": -0.09, "conduction": 4.21}}}, "binding_energy_eV": {"against 2 free F atoms": {"with both in charge 0": {"HSE06": 12.46, "HISS": 12.58, "r²SCAN": 12.91}, "at the valence edge": {"HSE06": 6.75, "HISS": 6.35, "r²SCAN": 7.82}, "at mid-gap": {"HSE06": 8.87, "HISS": 8.49, "r²SCAN": 9.55}, "at the conduction edge": {"HSE06": 10.99, "HISS": 10.64, "r²SCAN": 11.28}}, "against 2 separate atoms of interstitial F, as found at one place 5.2 Å into the amorphous Al₂O₃": {"at the valence edge, where HSE06 gives that the charge −1": {"HSE06": 0.96, "r²SCAN": 0.73}, "at mid-gap, where HSE06 gives that the charge −1": {"HSE06": 0.96, "r²SCAN": 0.73}, "at the conduction edge, where HSE06 gives that the charge −1": {"HSE06": 0.96, "r²SCAN": 0.73}}}, "reaction_energy_at_mid-gap_eV": {"exchanging atoms with F₂ molecules": {"HSE06": -7.31, "HISS": -7.2, "r²SCAN": -7.82}, "from 2 HF, giving off H₂": {"HSE06": -1.5, "HISS": -1.12, "r²SCAN": -2.19}}, "effect on the gap of monolayer MoS₂": {"bare, it has the charge +2 across the gap, as a fixed charge or an ionised donor; with the passivant, it is neutral across the gap": ["HSE06", "HISS", "r²SCAN"]}, "lowest_held_charges_as_the_Fermi_level_rises_through_that_gap": {"bare": {"HSE06": ["+2"], "HISS": ["+2"], "TASK": ["+2"], "r²SCAN": ["+2"]}, "passivated": {"HSE06": ["0"], "HISS": ["0"], "r²SCAN": ["0"]}}, "charge_transition_levels_eV": {"bare": {"+2/+1, which are never the lowest together in HSE06": {"HSE06": 3.48, "HISS": 3.76, "TASK": 4.24, "r²SCAN": 3.16}, "+2/0": {"HSE06": 2.86, "HISS": 3.12, "TASK": 3.15, "r²SCAN": 2.55}, "+1/0, which are never the lowest together in HSE06": {"HSE06": 2.23, "HISS": 2.48, "TASK": 2.06, "r²SCAN": 1.94}}, "passivated": "No deep level was found."}, "agreement_of_the_functionals": {"spread_of_the_binding_energy_at_mid-gap": "1.06 eV, or 12% of HSE06's binding energy", "all_give_the_reaction_with_the_elements_one_sign": true, "all_give_one_effect_on_the_gap": true}, "bare_at_mid-gap_in_HSE06": [{"charge": "+2", "net_spin_moment_mu_B": 0, "atoms": [{"atom": "Al82", "bonds_angstrom": {"O136": 1.697, "O154": 1.739, "O137": 1.815, "O124": 1.823}, "bond_angles_degrees": [93.6, 97.8, 98.9, 111.6, 118.7, 125.4], "iao_charge": 1.35, "iao_charge_in_the_clean_stack": 1.33}, {"atom": "Al90", "bonds_angstrom": {"O152": 1.706, "O115": 1.745, "O146": 1.827, "O144": 1.96}, "bond_angles_degrees": [92.1, 99.8, 103.9, 112.3, 118.1, 126.2], "iao_charge": 1.38, "iao_charge_in_the_clean_stack": 1.35}, {"atom": "Al88", "bonds_angstrom": {"O140": 1.756, "O127": 1.781, "O167": 1.822, "O124": 1.823}, "bond_angles_degrees": [85.1, 96.6, 103.4, 104.5, 123.6, 147.0], "iao_charge": 1.39, "iao_charge_in_the_clean_stack": 1.33}, {"atom": "Al50", "bonds_angstrom": {"O172": 1.75, "O186": 1.755, "O196": 1.806, "O155": 1.819}, "bond_angles_degrees": [87.7, 100.3, 102.9, 105.6, 116.5, 133.3], "iao_charge": 1.35, "iao_charge_in_the_clean_stack": 1.32}, {"atom": "O120", "bonds_angstrom": {"Al73": 1.744, "Al83": 1.756, "Al80": 2.284}, "bond_angles_degrees": [106.8, 113.0, 125.3], "iao_charge": -0.88, "iao_charge_in_the_clean_stack": -0.86}, {"atom": "Al73", "bonds_angstrom": {"O139": 1.74, "O120": 1.744, "O111": 1.794, "O177": 1.798}, "bond_angles_degrees": [92.3, 99.3, 102.5, 107.8, 119.0, 132.8], "iao_charge": 1.32, "iao_charge_in_the_clean_stack": 1.29}, {"atom": "O144", "bonds_angstrom": {"Al70": 1.831, "Al83": 1.845, "Al90": 1.96}, "bond_angles_degrees": [104.6, 118.5, 136.7], "iao_charge": -0.88, "iao_charge_in_the_clean_stack": -0.91}, {"atom": "O190", "bonds_angstrom": {"Al103": 1.781, "Al97": 1.807, "Al80": 1.914}, "bond_angles_degrees": [93.1, 120.6, 143.6], "iao_charge": -0.9, "iao_charge_in_the_clean_stack": -0.88}], "distances_across_the_defect_angstrom": {"Al82–Al88": 3.23, "Al90–Al88": 4.6, "Al82–Al90": 4.98}, "new_bonds_angstrom": {"Al49–O129": 2.12, "Al58–O141": 2.05, "Al82–O137": 1.81, "Al90–O144": 1.96, "Al99–O135": 1.95}, "broken_bonds_angstrom": {"Al50–O120": 2.59, "Al73–O144": 3.42, "Al73–O190": 2.57, "Al108–O135": 2.5}, "largest_move_of_a_host_atom_angstrom": {"within 5 Å": 1.69, "beyond": 1.7}, "included_correction_for_periodic_images_eV": 0.39}], "passivated_in_HSE06": [{"charge": "0", "net_spin_moment_mu_B": 0, "atoms": [{"atom": "F211", "bonds_angstrom": {"Al90": 1.811, "Al82": 1.922}, "bond_angles_degrees": [142.9], "iao_charge": -0.51}, {"atom": "F212", "bonds_angstrom": {"Al70": 1.782}, "iao_charge": -0.59}, {"atom": "Al82", "bonds_angstrom": {"O136": 1.707, "O154": 1.749, "O124": 1.835, "F211": 1.922, "O137": 2.178}, "iao_charge": 1.35, "iao_charge_in_the_clean_stack": 1.33}, {"atom": "Al90", "bonds_angstrom": {"O152": 1.692, "O115": 1.722, "F211": 1.811, "O146": 1.811}, "bond_angles_degrees": [98.6, 103.6, 108.3, 109.8, 115.8, 119.2], "iao_charge": 1.4, "iao_charge_in_the_clean_stack": 1.35}, {"atom": "Al88", "bonds_angstrom": {"O140": 1.756, "O127": 1.778, "O167": 1.8, "O124": 1.816}, "bond_angles_degrees": [84.5, 98.4, 103.0, 106.3, 120.4, 146.0], "iao_charge": 1.37, "iao_charge_in_the_clean_stack": 1.33}], "distances_across_the_defect_angstrom": {"Al82–Al88": 3.13, "Al82–Al90": 3.54, "Al90–Al88": 3.72}, "new_bonds_angstrom": {"Al70–F212": 1.78, "Al82–O137": 2.18, "Al82–F211": 1.92, "Al90–F211": 1.81, "Al99–O135": 2.02}, "largest_move_of_a_host_atom_angstrom": {"within 5 Å": 1.38, "beyond": 0.47}, "included_correction_for_periodic_images_eV": 0.0, "near_atoms_angstrom": {"Al90": [0.22, 0.18, 0.53], "O146": [-1.5, -0.17, 0.08], "F211": [1.28, -1.18, -0.03], "O152": [0.85, 1.63, -0.06], "H205": [-2.0, 0.68, -0.11], "O115": [0.27, -0.14, 2.22], "F212": [-3.02, 1.88, 0.07], "Al82": [2.22, -2.74, 0.57], "Al60": [1.66, -1.0, 3.06], "O140": [3.02, -0.02, 2.26], "O154": [1.68, -2.6, 2.23], "O127": [3.66, 1.54, 0.18], "Al88": [3.92, -0.13, 0.75], "O136": [1.52, -3.92, -0.44], "O124": [3.83, -1.89, 0.34], "O202": [-4.2, -0.2, 0.94], "O144": [-2.99, 2.02, 2.67], "Al70": [-4.14, 1.54, 1.42], "O137": [3.28, -4.42, 1.47], "O167": [5.66, 0.31, 0.7], "O126": [-3.08, 4.8, 1.42], "O163": [-5.42, 2.69, 0.74], "Al97": [-4.74, 4.37, 0.96]}}], "higher_forms_with_the_passivant": {"charge 0": {"HSE06": [{"eV_higher": 0.19, "net_spin_moment_mu_B": 0, "new_bonds_angstrom": {"Al49–O129": 2.09, "Al70–F212": 1.9, "Al82–O137": 2.08, "Al82–F211": 1.99, "Al90–F211": 1.8, "Al97–F212": 1.91, "Al99–O135": 1.99}, "broken_bonds_angstrom": {"Al108–O135": 2.49}}], "r²SCAN": [{"eV_higher": 0.19, "net_spin_moment_mu_B": 0, "new_bonds_angstrom": {"Al49–O129": 2.08, "Al70–F212": 1.9, "Al82–O137": 2.07, "Al82–F211": 1.98, "Al90–F211": 1.8, "Al97–F212": 1.92, "Al99–O135": 2.0}, "broken_bonds_angstrom": {"Al108–O135": 2.5}}, {"eV_higher": 0.29, "net_spin_moment_mu_B": 0, "new_bonds_angstrom": {"Al49–O129": 2.14, "Al82–O137": 2.08, "Al82–F211": 1.94, "Al85–F212": 1.98, "Al88–F211": 2.05, "Al90–F212": 1.83, "Al99–O135": 2.04}}, {"eV_higher": 0.34, "net_spin_moment_mu_B": 0, "new_bonds_angstrom": {"Al82–F211": 1.73, "Al90–F212": 1.74}}, {"eV_higher": 0.46, "net_spin_moment_mu_B": 0, "new_bonds_angstrom": {"Al82–F211": 1.91, "Al82–F212": 1.91, "Al88–F211": 1.87, "Al90–F211": 2.15, "Al90–F212": 1.85}}, {"eV_higher": 1.1, "net_spin_moment_mu_B": 0, "new_bonds_angstrom": {"Al82–F211": 1.8, "Al88–F211": 1.97, "Al90–F212": 1.68, "O115–H205": 0.97}, "broken_bonds_angstrom": {"Al90–O115": 3.17, "O146–H205": 1.87}}]}}, "run_times": ["r²SCAN relaxation in our DFT code, 30 runs (209 to 211 atoms): 71 to 868 s each on 16 vCPUs (AMD EPYC, AMD EPYC 9755, AMD EPYC 9R45, Intel Xeon, Intel Xeon 6975P-C).", "search of the defect's forms with the learned potential PET-MAD, 6 runs (209 to 211 atoms): 164 to 371 s each on 16 vCPUs (AMD EPYC, Intel Xeon).", "r²SCAN single point with a search for lower states in our DFT code, 5 runs (209 to 211 atoms): 210 to 346 s each on 16 vCPUs (AMD EPYC, Intel Xeon, Intel Xeon 6975P-C).", "r²SCAN rough single points on the proposed forms in our DFT code, 19 runs (209 to 211 atoms): 22 to 305 s each on 16 vCPUs (AMD EPYC, AMD EPYC 9755, Intel Xeon, Intel Xeon 6975P-C).", "relaxations with a learned potential, and not DFT, 10 runs (209 to 211 atoms): 4 to 16 s each on one shared H100.", "HSE06 relaxation in our DFT code, 5 runs (209 to 211 atoms): 489 to 911 s each on 16 vCPUs (AMD EPYC, Intel Xeon).", "HSE06 single point with a search for lower states in our DFT code (210 atoms): 40 s on one H200.", "HSE06 single point with a search for lower states in our DFT code, 4 runs (209 to 211 atoms): 1,231 to 3,158 s each on 16 vCPUs (AMD EPYC, AMD EPYC 9755, Intel Xeon).", "HISS single point with a search for lower states in our DFT code, 3 runs (209 atoms): 1,714 to 2,744 s each on 16 vCPUs (AMD EPYC, Intel Xeon).", "HISS single point with a search for lower states in our DFT code (210 atoms): 93 s on one H200.", "TASK single point with a search for lower states in our DFT code, 4 runs (209 to 210 atoms): 248 to 455 s each on 16 vCPUs (AMD EPYC).", "r²SCAN relaxation in our DFT code, 12 runs (210 to 211 atoms): 13 to 29 s each on one H100.", "r²SCAN single point with a search for lower states in our DFT code (211 atoms): 18 s on one H100.", "HSE06 relaxation in our DFT code, 2 runs (211 atoms): 19 to 21 s each on one H100.", "HSE06 single point with a search for lower states in our DFT code (211 atoms): 36 s on one H100.", "HISS single point with a search for lower states in our DFT code (211 atoms): 59 s on one H100."]}